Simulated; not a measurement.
{"formula": "UO2Cl2", "space_group": "Pnma", "property": "electric field gradients and quadrupole couplings", "method": {"name": "r²SCAN", "program": "dft", "known_error": "In our tests on 74 crystals, 83 quadrupole couplings of various elements lay typically 10% from the measured ones, and within 25% four times in five, though small ones can be far off."}, "notes": ["The gradients are for atoms at rest. Vzz is the tensor's principal value of largest size. A coupling is the size of eQVzz/h, for the isotope's tabulated quadrupole moment Q (Stone, IAEA, INDC(NDS)-0833, 2021). A site's number counts its element's sites in the structure's order. The gradients are calculated with harder PAW data than usual, which can change the gradients at elements other than U by about a tenth.", "Spin–orbit coupling is left out, which can move the gradients at and beside U. In our tests it moved some heavy elements' by next to nothing, and Bi's in Bi₂Se₃ by over half.", "The remaining notes are on the crystal's structure and ground state.", "Where empty 5f levels set the gap, that in r²SCAN can be far narrower than a hybrid functional's, and we haven't tested it against measurement.", "With spin–orbit coupling a gap in r²SCAN is usually too narrow, so it needn't be nearer the real one than the gap without."], "values": {"sites": {"U": {"Vzz_1e21_V_per_m2": 67.5, "asymmetry": 0.04, "Vzz_axis": "towards a neighbouring O"}, "O1": {"Vzz_1e21_V_per_m2": 0.61, "asymmetry": 0.23, "isotope": "17O", "quadrupole_coupling_size_MHz": 0.377, "highest_NQR_line_MHz": 0.112}, "O2": {"Vzz_1e21_V_per_m2": 2.49, "asymmetry": 0.02, "isotope": "17O", "quadrupole_coupling_size_MHz": 1.54, "highest_NQR_line_MHz": 0.462}, "Cl": {"Vzz_1e21_V_per_m2": -7.67, "asymmetry": 0.73, "isotope": "35Cl", "quadrupole_coupling_size_MHz": 15.1, "highest_NQR_line_MHz": 8.21}}}, "structure": {"cell": {"a": 5.792, "b": 8.471, "c": 8.79}, "sites": [["U", "4c", 0.0665, 0.25, 0.0699], ["O", "4c", 0.2999, 0.25, 0.9449], ["O", "4c", 0.3334, 0.25, 0.2908], ["Cl", "8d", 0.1824, 0.558, 0.1256]], "relaxed_in": "r²SCAN", "starting_structure": "a measured one from the Crystallography Open Database"}, "ground_state": {"method": "r²SCAN", "program": "dft", "energy_above_hull_meV_per_atom": 0, "magnetic_order": "none"}, "notes_on_the_results": {"notes": ["Among the atoms of U, Vzz lies along 2 different directions."]}, "run_times": {"this_property": ["r²SCAN single point with electric field gradients (20 atoms, 90 k-points, 800 eV cutoff): 3.9 min on 4 vCPUs (AMD EPYC)."]}}